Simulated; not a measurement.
{"formula": "BiAmRu2O7", "space_group": "Imma", "property": "magnetic ground state among collinear orders", "method": {"name": "r²SCAN", "program": "dft", "known_error": "On compounds of Ce, Yb and the actinides in our tests, it told rightly whether a magnet has a net moment or is an antiferromagnet in 29 of 41, and gave moments to 30 of 43 that have no magnetic order."}, "notes": ["The moments are spins alone, and a site's is that within a sphere whose radius is about 0.4 of its atom's shortest bond. That holds only a third to three quarters of a 4d or 5d ion's spin.", "A label such as Ru1 counts that element's sites, in the structure's order.", "The values with spin–orbit coupling rest on a further run, with no atom moved and the spins started along c. All the others leave it out.", "The polarisation is averaged over about 0.1 eV.", "Nearly all the compounds of Am from which the hull is built are copies of like elements' compounds, so a missing competing phase is likelier than usual.", "A partly filled 5f shell has several states in r²SCAN, and a calculation can end in one that is up to 0.1 eV per atom above the lowest, with another gap and another ranking of the magnetic orders. In our tests against measurement, r²SCAN bound trivalent americium too weakly, by about 0.8 eV for each Am atom, and tetravalent by 0.4. So it can make americium divalent where it really isn't.", "The moments on americium are the spins alone, without the orbital moment. In trivalent americium, the usual kind, the orbital moment cancels the spin, so americium may really have no moment.", "Without a U, r²SCAN can turn an insulating oxide or halide with moments into a metal.", "The magnetic orders were compared without spin–orbit coupling, which is strong on Ru, and can change which is lowest.", "r²SCAN can give a metal moments that are too large, or that the real one lacks, and can choose the wrong order."], "caution": "Some of these results are doubtful; see the notes after them.", "values": {"magnetic_order": "ferrimagnetic", "kind_of_order_is_decided_in_this_method": true, "net_moment_μB_per_formula_unit": 5.83, "magnetisation_T": 0.5, "site_moments_μB": {"Am": 5.22, "Ru1": 1.01, "Ru2": -1.07, "O2": 0.12, "O3": -0.12}, "spin_polarisation_at_fermi_level_percent": 29, "with_spin_orbit": {"sizes_of_spin_moments_μB": {"Am": 5.01, "Ru": 1.01}, "net_spin_moment_μB_per_formula_unit": 5.68}, "without_it_on_the_same_k_points": {"sizes_of_spin_moments_μB": {"Am": 5.23, "Ru": 1.04}, "net_spin_moment_μB_per_formula_unit": 5.9}, "list_of_orders": [{"order": "the ground state's order (spins opposed in none of the Am–Ru1 pairs at 3.62 Å, all of the Am–Ru2 pairs at 3.65 Å, all of the Ru1–Ru2 pairs at 3.65 Å and none of the Ru1–Ru1 pairs at 3.68 Å)", "energy_meV_per_magnetic_atom": 0}, {"order": "spins opposed in all of the Am–Ru1 pairs at 3.62 Å, half of the Am–Ru2 pairs at 3.65 Å, half of the Ru1–Ru2 pairs at 3.65 Å and all of the Ru1–Ru1 pairs at 3.68 Å", "energy_meV_per_magnetic_atom": 10.0}, {"order": "spins opposed in all of the Am–Ru1 pairs at 3.62 Å, none of the Am–Ru2 pairs at 3.65 Å, all of the Ru1–Ru2 pairs at 3.65 Å and none of the Ru1–Ru1 pairs at 3.68 Å", "energy_meV_per_magnetic_atom": 10.2}, {"order": "Am opposed to Ru (spins opposed in all of the Am–Ru1 pairs at 3.62 Å, all of the Am–Ru2 pairs at 3.65 Å, none of the Ru1–Ru2 pairs at 3.65 Å and none of the Ru1–Ru1 pairs at 3.68 Å)", "energy_meV_per_magnetic_atom": 39}]}, "structure": {"cell": {"a": 7.244, "b": 7.356, "c": 10.311}, "sites": [["Bi", "4c", 0.25, 0.25, 0.25], ["Am", "4a", 0, 0, 0], ["Ru", "4b", 0, 0, 0.5], ["Ru", "4d", 0.25, 0.25, 0.75], ["O", "4e", 0, 0.25, 0.1206], ["O", "4e", 0, 0.25, 0.4221], ["O", "4e", 0, 0.25, 0.8369], ["O", "16j", 0.2029, 0.0443, 0.6265]], "relaxed_in": "r²SCAN", "starting_structure": "a guess, made by putting other elements into another crystal's structure, with its cell estimated from like compounds, by learned potentials and a fit to DFT's volumes"}, "ground_state": {"method": "r²SCAN", "program": "dft", "energy_above_hull_meV_per_atom": 9}, "notes_on_the_results": {"notes": ["By their coarse meshes of k-points, the list's energies can be several meV off.", "Spins are parallel out to 3.62 Å, and opposed in all of the Am–Ru2 pairs at 3.65 Å and in all of the Ru1–Ru2 pairs at 3.65 Å.", "This is the lowest state found from 28 collinear starts. The list's distances and energies, per Am or Ru atom, are from rougher runs with fewer k-points, on the structure relaxed from parallel spins. Some spins of a parallel start turned over by themselves, so there is no relaxed parallel state to compare with. The list leaves out further states, from +10.9 up.", "r²SCAN puts the filled 5f levels of americium too high and the empty ones too low, which can close a gap, and then makes its magnetic order and spin polarisation unreliable."]}}